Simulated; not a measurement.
{"formula": "CdTh2N2Se2", "space_group": "P4_2/nmc", "property": "relaxed structure and formation energy", "method": {"name": "r²SCAN", "program": "our DFT code", "known_error": "On compounds other than oxides and halides in our tests, it missed measured formation enthalpies by 0.06 eV per atom and volumes by 1.6% on average. Its competing phases and elements may have used any of our builds. Put on one zero, their energies agreed within 0.13 meV per atom in nine of ten, but about one magnetic run in fifty ended in another state."}, "notes": ["A learned potential took the relaxation's first steps, and DFT finished it. No distortion of lower symmetry was looked for, except any that an order of spins or orbitals brings, so the crystal may be unstable against one.", "The values with spin–orbit coupling rest on a further run, with no atom moved. All the others leave it out. In our tests on ThN and ThTe, the coupling raised the formation energy by 0.01 eV per atom in our DFT code, but by 0.06 and 0.03 in VASP.", "The hull is built from a list of measured and predicted phases of these elements, in the same method. Most of those were relaxed by a learned potential and then loosely by DFT, which in a few left the potential's cell as it was.", "In our tests the cohesive energies of Th to Cm missed by up to 1 eV per atom.", "Our list of phases has no other structure of this formula, so none was compared.", "Thorium has no stable isotope, so this crystal is radioactive.", "The gap in r²SCAN is typically 20 to 30% too narrow, by our tests.", "With spin–orbit coupling a gap in r²SCAN is usually too narrow, so it needn't be nearer the real one than the gap without."], "values": {"formation_energy_eV_per_atom": -1.775, "energy_above_hull_meV_per_atom": 17, "cohesive_energy_eV_per_atom": 5.72, "band_gap_eV": 2.02, "gap_is_direct": true, "least_direct_gap_eV": 2.02, "density_g_per_cm3": 8.14, "volume_Å3_per_atom": 22.21, "magnetic_order": "none", "formation_energy_with_spin_orbit_eV_per_atom": -1.771, "band_gap_with_spin_orbit_eV": 1.89, "least_direct_gap_with_spin_orbit_eV": 1.89, "dimensions_of_bonding": 3, "is_polar": false, "nearest_neighbours_Å": {"Th–N": 2.33, "Cd–Se": 2.68}, "neighbours": {"Cd": "4 Se at 2.68 Å [CdSe₄ tetrahedron, angles 99 to 115°]", "Th": "4 N (2 at 2.33 and 2 at 2.35 Å) and 4 Se at 3.39 Å [1 more Se at 4.14 Å]", "N": "4 Th (2 at 2.33 and 2 at 2.35 Å)", "Se": "2 Cd at 2.68 Å (99° apart) and 4 Th at 3.39 Å"}, "shortest_distances_of_other_pairs_Å": {"Th–Th": 3.69}, "lowest_mixture_of_other_formulas": [{"formula": "Th2N2Se", "space_group": "P-3m1", "share_of_atoms": 0.714, "formation_energy_eV_per_atom": -2.203, "structure_is_from": "the Materials Project"}, {"formula": "CdSe", "space_group": "P6_3mc", "share_of_atoms": 0.286, "formation_energy_eV_per_atom": -0.765, "structure_is_from": "the Materials Project"}], "energy_above_that_mixture_meV_per_atom": 17}, "structure": {"origin_choice": 2, "cell": {"a": 4.057, "c": 18.893}, "sites": [["Cd", "2a", 0.75, 0.25, 0.75], ["Th", "4d", 0.25, 0.25, 0.0616], ["N", "4c", 0.75, 0.25, 0.5008], ["Se", "4d", 0.25, 0.25, 0.3423]], "relaxed_in": "r²SCAN", "before_relaxation": {"source": "a calculated one, made by putting other elements into a structure from the Materials Project or the Crystallography Open Database and relaxing it with the learned potential PET-OMat", "space_group": "P4_2/nmc", "origin_choice": 2, "cell": {"a": 4.065, "c": 19.146}, "sites": [["Cd", "2a", 0.75, 0.25, 0.75], ["Th", "4d", 0.25, 0.25, 0.0609], ["N", "4c", 0.75, 0.25, 0.5009], ["Se", "4d", 0.25, 0.25, 0.3439]]}}, "notes_on_the_results": {"notes": ["Through its 4 Se, Cd shares edges with 4 Th, and corners with 4 Cd (Cd–Se–Cd 99°) and 8 Th. Through its 4 N and 4 Se, Th shares faces with 4 Th, edges with 2 Cd and 4 Th, and corners with 4 Cd and 4 Th.", "The formation energy is relative to hcp Cd, fcc Th, N₂ molecules and trigonal Se.", "No moments survive from a start with parallel spins.", "The band gap is direct, at Γ."]}, "run_times": {"relaxation_and_ground_state": ["The learned potential PET-MAD, first guess at the structure, which DFT may not use (14 atoms): 14 s on 4 vCPUs (Intel Xeon).", "Our DFT code, r²SCAN single point, 3 runs (14 atoms): from 8 s (32 k-points) to 24 s (128 k-points) on 4 vCPUs (Intel Xeon), summing to 44 s.", "Our DFT code, r²SCAN relaxation (14 atoms, 32 k-points, 6 steps): 22 s on 4 vCPUs (Intel Xeon).", "Our DFT code, r²SCAN single point with band energies, 2 runs (14 atoms, 32 k-points): 14 s (bands at 3 k-points) and 27 s (bands at 42 k-points) on 4 vCPUs (Intel Xeon).", "Our DFT code, r²SCAN+SOC single point with band energies, 2 runs (14 atoms, 32 k-points): 14 s (bands at 11 k-points) and 23 s (with a search for the band edges over many further k-points) on 16 vCPUs (Intel Xeon).", "Together these used 18 vCPU-minutes."]}}